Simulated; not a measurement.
{"formula": "Sc2Mg", "space_group": "Cmcm", "property": "magnetic ground state among collinear orders", "method": {"name": "r²SCAN", "program": "dft", "known_error": "On metals with no moment on V to Ni or in an f shell in our tests, it told rightly whether a magnet has a net moment or is an antiferromagnet in 4 of 7, gave moments to 7 of 18 that have no magnetic order, and made weak magnets' moments several times too large. Its competing phases and elements may have used one too. Put on one zero, their energies agreed within 0.13 meV per atom in nine of ten, but about one magnetic run in fifty ended in another state."}, "notes": ["The moments are spins alone, and a site's is that within a sphere whose radius is about 0.4 of its atom's shortest bond.", "A label such as Sc1 counts that element's sites, in the structure's order."], "caution": "Some of these results are doubtful; see the notes after them.", "values": {"magnetic_order": "ferromagnetic", "kind_of_order_is_decided_in_this_method": false, "net_moment_μB_per_formula_unit": 1.04, "magnetisation_T": 0.17, "site_moments_μB": {"Sc1": 0.32, "Sc2": 0.27, "Mg": 0.05}, "spin_polarisation_at_fermi_level_percent": -9, "list_of_orders": [{"order": "parallel spins", "energy_meV_per_magnetic_atom": 0}, {"order": "spins opposed in none of the Sc2–Sc2 pairs at 3.21 Å, all of the Sc1–Sc1 pairs at 4.28 Å and none at 5.74 Å", "energy_meV_per_magnetic_atom": 3.5}, {"order": "spins opposed in none of the Sc1–Sc1 pairs at 4.28 Å and all at 5.74 Å (0.2 μB on only half of the Sc)", "energy_meV_per_magnetic_atom": 5.2}]}, "structure": {"cell": {"a": 3.344, "b": 16.44, "c": 5.23}, "sites": [["Sc", "4c", 0, 0.1032, 0.25], ["Sc", "4c", 0, 0.7745, 0.25], ["Mg", "4c", 0, 0.4382, 0.25]], "relaxed_in": "r²SCAN", "starting_structure": "a calculated one from the Materials Project"}, "ground_state": {"method": "r²SCAN", "program": "dft", "energy_above_hull_meV_per_atom": 6}, "notes_on_the_results": {"notes": ["By their coarse meshes of k-points, the list's energies can be several meV off.", "The polarisation is averaged over about 0.1 eV, and is negative since it favours the minority spin.", "Learned potentials relaxed some other structures of this formula and put them higher, and DFT didn't calculate them, so one may still be lower.", "The magnetic order is undecided, since the lowest states are too close to rank with confidence. One of them has opposed spins and no net moment, and the values are for another. DFT often gives a metal weak moments that the real one lacks, so this one's may not be real.", "This is the lowest state found from 21 collinear starts. The list's distances and energies, per Sc, are from rougher runs with fewer k-points, on the structure relaxed from parallel spins. With the two compared states relaxed and with the full k-points, the best other state lies 2.1 meV per Sc higher. The list leaves out further states, from +7.8 up."]}}